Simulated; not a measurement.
{"formula": "Pt2TiAl", "space_group": "C2/m", "property": "magnetic ground state among collinear orders", "method": {"name": "r²SCAN", "program": "dft", "known_error": "On metals with no moment on V to Ni or in an f shell in our tests, it told rightly whether a magnet has a net moment or is an antiferromagnet in 4 of 7, gave moments to 7 of 18 that have no magnetic order, and made weak magnets' moments several times too large. Its competing phases and elements may have used any of our builds. Put on one zero, their energies agreed within 0.13 meV per atom in nine of ten, but about one magnetic run in fifty ended in another state."}, "notes": ["The moments are spins alone, and a site's is that within a sphere whose radius is about 0.4 of its atom's shortest bond.", "The values with spin–orbit coupling rest on a further run, with no atom moved and the spins started along c. All the others leave it out.", "r²SCAN can give a metal moments that are too large, or that the real one lacks, and can choose the wrong order."], "caution": "Some of these results are doubtful; see the notes after them.", "structure": {"cell": {"a": 8.446, "b": 6.887, "c": 4.141, "beta": 95.31}, "sites": [["Pt", "8j", 0.1227, 0.225, 0.25], ["Ti", "4i", 0.3893, 0, 0.2606], ["Al", "4i", 0.1396, 0, 0.7493]], "relaxed_in": "r²SCAN", "starting_structure": "a calculated one from the Alexandria database"}, "values": {"magnetic_order": "antiferromagnetic", "kind_of_order_is_decided_in_this_method": true, "net_moment_μB_per_formula_unit": 0.0, "site_moments_μB": {"Ti": [0.45, -0.45]}, "with_spin_orbit": {"sizes_of_spin_moments_μB": {"Ti": 0.46}}, "without_it_on_the_same_k_points": {"sizes_of_spin_moments_μB": {"Ti": 0.46}}, "list_of_orders": [{"order": "the ground state's order (spins opposed in none of the Ti–Ti pairs at 2.98 Å and all at 4.60 Å)", "energy_meV_per_magnetic_atom": -8.2}, {"order": "spins opposed in none of the Ti–Ti pairs at 2.98 Å and half at 4.60 Å", "energy_meV_per_magnetic_atom": -5.8}, {"order": "spins opposed in all of the Ti–Ti pairs at 2.98 Å and none at 4.60 Å", "energy_meV_per_magnetic_atom": -4.1}, {"order": "spins opposed in all of the Ti–Ti pairs at 2.98 Å and half at 4.60 Å", "energy_meV_per_magnetic_atom": -2.3}, {"order": "parallel spins", "energy_meV_per_magnetic_atom": 0}]}, "ground_state": {"method": "r²SCAN", "program": "dft", "energy_above_hull_meV_per_atom": 40}, "notes_on_the_results": {"notes": ["By their coarse meshes of k-points, the list's energies can be several meV off.", "Another structure of this formula, one built by analogy with a form of TiPt₂Zn, in space group Pmmn, lies 36 meV per atom below the crystal.", "Spins are parallel out to 4.14 Å, and opposed in all of the Ti–Ti pairs at 4.60 Å and in all at 4.71 Å. The spins form alternating (010) layers, 3.4 Å apart.", "This is the lowest state found from 13 collinear starts. The list's distances and energies, per Ti, are from rougher runs with fewer k-points, on the structure relaxed from parallel spins. With the two compared states relaxed and with the full k-points, this state lies 7.2 meV per Ti below parallel spins. The list leaves out further states, from −0.2 up."]}}